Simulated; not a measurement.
{"formula": "GaTe", "space_group": "C2/m", "property": "lattice thermal conductivity", "of": {"temperature_K": 600}, "method": {"name": "the phonons' Boltzmann equation by relaxation times, with three-phonon and isotope scattering, and wave-like tunnelling between branches, on forces from r²SCAN+rVV10", "program": "The DFT code and phono3py 4.13, with our own scripts for the force constants", "known_error": "In our tests near 300 K, some in PBEsol, crystals that were too anharmonic for this method or had imaginary modes came out at 0.3 to 4 times the measured value."}, "notes": ["Wavevectors q are in the reciprocal axes of the conventional cell.", "The values leave out spin–orbit coupling.", "The remaining notes are on the crystal's structure and ground state.", "A crystal with this formula and space group has been made, but this one began from another, predicted structure, and needn't have the same arrangement of atoms."], "caution": "Some of these results are doubtful; see the notes after them.", "structure": {"cell": {"a": 10.251, "b": 4.079, "c": 6.315, "beta": 103.07}, "sites": [["Ga", "4i", 0.1083, 0, 0.4527], ["Te", "4i", 0.3303, 0, 0.7817]], "relaxed_in": "r²SCAN+rVV10", "starting_structure": "a calculated one from the Alexandria database"}, "values": {"conductivity_W_per_m_K": null}, "ground_state": {"method": "r²SCAN+rVV10", "program": "dft", "energy_above_hull_meV_per_atom": 88, "magnetic_order": "none"}, "notes_on_the_results": {"notes": ["The conductivity isn't settled, since the fitted force constants give imaginary phonons, among them one of 18i cm⁻¹ at q = (2/3, 0, 1/3) (in the Brillouin zone of C2/m), with 69% of its kinetic energy on Te and 31% on Ga, so the crystal may be unstable at 0 K in this method, though the error from the fit or the k-points can be as large in a soft mode.", "With the imaginary modes simply left out, phono3py gives 1.4 W/(m K) at 600 K, as a mean over directions, with principal values from 0.38 to 2.1. That is by relaxation times and tunnelling, and without four-phonon scattering. It may be far off, and counts as no value. In our test in DFT, five real crystals with modes of up to 110i cm⁻¹ came out at 0.3 to 1.9 times their measured conductivities.", "Its harmonic spectrum, by frozen waves, leaves it unsettled whether any mode is imaginary. The lowest came out at 19i cm⁻¹ at q = (2/3, 0, 1/3).", "The remaining notes are on the crystal's structure and ground state.", "The crystal lies 88 meV per atom above another structure of this formula, a measured one (COD 2107252) in space group C2/m too but with its atoms arranged differently.", "In r²SCAN+rVV10, a gap as narrow as this crystal's is often half the real one, or less."]}, "run_times": {"this_property": ["Drawing of randomly displaced supercells: 1 s on 4 vCPUs (AMD EPYC).", "r²SCAN+rVV10 single point, 196 runs: from 6 s (16 atoms, 36 k-points) to 67 s (32 atoms, 3×3×3 k-mesh) on 16 vCPUs, summing to 55 min.", "phono3py, harmonic phonons, after a fit of force constants to given forces (4 atoms, 3,822 q-points): 19 s on 16 vCPUs (AMD EPYC).", "phono3py, phonon Boltzmann transport by relaxation times with three-phonon scattering, after a fit of force constants to given forces (4 atoms, 3,822 q-points): 4.9 min on 16 vCPUs (AMD EPYC).", "Together these used 16 vCPU-hours."]}}